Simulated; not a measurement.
{"formula": "HgGa4Sb4Te", "space_group": "R3m", "property": "point defect", "of": {"defect": "Sb vacancy", "site": ["Sb", "3a", 0, 0, 0.0502]}, "method": {"name": "DD-RSH-CAM supercell at one k-point, with the atoms held where r²SCAN+rVV10 left them after a search in PBEsol, and corrected for its size", "program": "VASP 6.6.1, with our DFT code for the band gap and the permittivities, our DFT code for the search for higher spins, and pydefect 0.10.1 for the correction", "known_error": "Seven anion vacancies' levels were 0.2 eV from measured ones on average."}, "notes": ["Those differ slightly, which adds to the error of any difference between the runs, and can by itself fail a check.", "The remaining notes are on the crystal's structure and ground state.", "Without spin–orbit coupling, a narrow gap in r²SCAN+rVV10 of a compound of Sb, Te, Hg or Tl can be too wide as well as too narrow.", "With spin–orbit coupling a gap in r²SCAN+rVV10 is usually too narrow, so it needn't be nearer the real one than the gap without."], "caution": "Some of these results are doubtful; see the notes after them.", "values": {"host_band_gap_eV": 0.69, "stable_charges": [1, 0, -1], "further_charges_may_be_stable": true, "transition_levels": [{"charges": "+1/0", "above_valence_band_eV": null, "below_conduction_band_eV": null}, {"charges": "0/-1", "above_valence_band_eV": null, "below_conduction_band_eV": null}]}, "structure": {"cell": {"a": 4.352, "c": 54.059}, "sites": [["Hg", "3a", 0, 0, 0], ["Ga", "3a", 0, 0, 0.196], ["Ga", "3a", 0, 0, 0.3993], ["Ga", "3a", 0, 0, 0.594], ["Ga", "3a", 0, 0, 0.7976], ["Sb", "3a", 0, 0, 0.0502], ["Sb", "3a", 0, 0, 0.245], ["Sb", "3a", 0, 0, 0.4483], ["Sb", "3a", 0, 0, 0.8466], ["Te", "3a", 0, 0, 0.6425]], "relaxed_in": "r²SCAN+rVV10", "starting_structure": "a calculated one, made by putting other elements into a structure from the Materials Project or the Crystallography Open Database and relaxing it with the learned potential PET-OMat"}, "ground_state": {"method": "r²SCAN+rVV10", "program": "our DFT code", "energy_above_hull_meV_per_atom": 15, "magnetic_order": "none"}, "notes_on_the_results": {"notes": ["Charges from +3 to −3 were calculated, in a supercell of 70 atoms whose images lie 11.5 Å apart. There, at one mean-value k-point, away from Γ, VASP relaxed 26 defect structures with PBEsol, and then, with r²SCAN+rVV10, the best at each charge that the defect held. A relaxation stops, often at its first step in the second functional, once it is predicted to gain under 4 meV more in the first or 8 meV in the second, and that gain is counted. One that runs out of steps may have up to 50 meV left. The size correction (after Kumagai and Oba) uses a static permittivity of 15.3 to 15.4 by axis, from our DFT code's perturbation theory with r²SCAN. That functional gives this crystal a direct gap of only 0.22 eV, so the permittivity is a rough one, from a coarse k-mesh that avoids the points of high symmetry. Of three sites it is on the one that is lowest at a charge of +3, by 0.42 and 0.42 eV in PBEsol. Its other charges were started only there, and on another site its levels may differ. Of the four sites that Sb has, only three were calculated.", "VASP then ran DD-RSH-CAM on five of the defect's structures and on the perfect cell, with the atoms held. Those are the states that were stable in r²SCAN or might become so, and the hybrid hasn't tested any other charge. The valence-band top is the perfect cell's highest level, moved by r²SCAN's step from its k-point to the true top, and the gap of 0.7 eV is DD-RSH-CAM's by our DFT code. Spin–orbit coupling is left out, and may narrow that gap by up to a few tenths of an eV. DD-RSH-CAM's share of exact exchange falls from 100% at short range to 6% at long range, which is the inverse of the crystal's electronic permittivity, and is half way between at 0.4 Å.", "As the Fermi level rises through the gap, the defect's charge goes from +1 to 0, then −1.", "At a charge of +1, one Hg atom nearby moves 3.2 Å, into the empty site, and then has 3 Ga at 2.78 to 2.91 Å. At a charge of 0, with one unpaired electron and 53% of the atoms' spin on two Ga and one Hg, one Hg atom nearby moves 3.1 Å, into the empty site, and then has 3 Ga at 2.65 to 2.76 Å. At a charge of −1, one Hg atom nearby moves 3.0 Å, into the empty site, and then has 3 Ga at 2.53 to 2.72 Å.", "Where a closed shell's last filled and first empty orbitals lay close in energy and were at least partly localised, our DFT code relaxed it in r²SCAN+rVV10 both without spin and as a triplet. For the charge of +1, where they lay 0.19 eV apart, the triplet puts a hole into the valence band, and so isn't counted as a state of the defect; its total energy is no higher or lower than the closed shell's. With the true, wider gap the defect might hold such a triplet, so the spin at +1 is unsure in r²SCAN+rVV10. Our DFT code then ran DD-RSH-CAM on both spins, each held at its own structure in r²SCAN+rVV10. In DD-RSH-CAM the triplet at +1 puts a carrier into a band. At the closed shell's structure instead, the triplet puts a carrier into a band. No state with opposed spins and no net moment was sought.", "At a charge of +1, 0 and −1 it has in effect become Hg on Sb's site beside a vacancy of Hg. No barrier to that change was calculated, so a plain vacancy may persist, with other levels. Only the nearest neighbours are listed, so longer bonds may be left out.", "The study in r²SCAN has these doubts, which the hybrid hasn't tested. With the Fermi level at the valence-band top, Te on Sb's site and a distant vacancy of Te together cost 0.6 eV less, so there this vacancy may turn into such a pair.", "The charge 0 is stable by only 0.11 eV, which is within this method's error, so it may not be stable at all.", "Separate calculations, on this crystal or similar ones, suggest that, at a charge of +3, +2, +1 or 0, the vacancy may have a lower structure than this search found. So the values that this is estimated to change most aren't given, and others may be off by some tenths of an eV. The other values and notes are for the structures that were found, which may persist behind a barrier that wasn't calculated."]}, "run_times": {"this_property": ["Our DFT code, r²SCAN DFPT permittivity and Born charges with their ground state (10 atoms, 169 k-points, 1,352-point k-mesh for the density and further k-points of its own for the field's response): 4.0 min on 16 vCPUs (AMD EPYC).", "Our DFT code, RPA@r²SCAN dielectric matrix at one q-point with its ground state (10 atoms, 4 k-points, 1,233 empty bands, 150 eV screening cutoff): 29 s on 16 vCPUs (AMD EPYC).", "Our DFT code, DD-RSH-CAM single point (10 atoms, 64 k-points): 2.1 min on 16 vCPUs (Intel Xeon).", "Our DFT code, DD-RSH-CAM's screened stand-in single point with band energies, 2 runs (10 atoms, 64 k-points, bands at 3 k-points): 2.0 to 2.2 min each on 16 vCPUs (AMD EPYC).", "Our DFT code, r²SCAN single point, 2 runs (10 atoms): 8 s (49 k-points) and 14 s (169 k-points) on 4 vCPUs (AMD EPYC).", "Our DFT code, r²SCAN single point with band energies, 3 runs (10 atoms, 100 k-points): from 12 s (bands at 3 k-points) to 18 s (bands at 55 k-points) on 4 vCPUs (AMD EPYC), summing to 47 s.", "Our DFT code, HSE06 single point with band energies, 2 runs (10 atoms, 64 k-points, bands at 3 k-points): 2.3 to 2.4 min each on 16 vCPUs (AMD EPYC).", "Our DFT code, r²SCAN single point with band energies (10 atoms, 100 k-points, bands at 4 k-points): 12 s on 4 vCPUs (Intel Xeon 6975P-C).", "Our DFT code, r²SCAN DFPT permittivity and Born charges with their ground state (10 atoms, 25 k-points): 5.8 min on 4 vCPUs (AMD EPYC 9R45).", "Our DFT code, r²SCAN DFPT Γ-point phonons with their ground state (10 atoms, 25 k-points): 52 min on 4 vCPUs (Intel Xeon 6975P-C).", "pydefect, finite-size charge corrections, 35 runs: 2 to 4 s each on 4 vCPUs, summing to 90 s.", "Our DFT code, r²SCAN+rVV10 relaxation of a supercell's atoms, to compare its spins, 2 runs (69 atoms, 1 k-point): 1.8 min (3 steps) and 4.8 min (spin-polarised, 4 steps) on 4 vCPUs (Intel Xeon).", "Our DFT code, DD-RSH-CAM single point of a supercell, to compare its spins, 3 runs (69 atoms, 1 k-point): from 5.6 min to 14 min (spin-polarised) on 4 vCPUs (Intel Xeon), summing to 33 min.", "Its runs, timed or not, include those on the perfect crystal, and the semilocal search for the defect's structures."]}}